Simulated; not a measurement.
{"material": "ZrO2 with Si on 3.12% of the cation sites, stress-free", "series": ["Fluorite oxides with 1 Si on cation sites, in a cell of 32 formula units, stress-free: the host changes", "ZrO2 with 1 X on cation sites, in a cell of 32 formula units, stress-free: the element X changes", "ZrO2 with n Si on cation sites, in a cell of 32 formula units, stress-free: the number n changes"], "method": "Plane-wave PAW DFT in our DFT code, with static nuclei, in a neutral periodic cell of 32 formula units, Zr31SiO64. Structures were searched with the learned potential PET-MAD, which also proposed the steps, and relaxed on r²SCAN+rVV10's forces at the k-point (¼, ¼, ¼). Values in r²SCAN, PBEsol and LDA are each relaxed again in that functional, on its own lattice, and HSE06's are single points on the r²SCAN+rVV10 structures. Energies, gaps and charges are taken on four k-points that include Γ, after a search for lower electronic states, which also tries spin in the main method, and in the others if the gap is narrow. A gap is between the last filled and the first empty level there, a defect's included. The smooth cutoff is centred at 570 eV, or 510 eV in HSE06. The cell's edges are free and its angles held. The polar phase's long axis is a, its polar and spacer layers alternate along b, and its polar axis is c. Space groups are those of the pure oxides. The starting state was tested for a plateau by relaxing its atoms further, towards 0.001 eV/Å, and then its cell if they moved, and any fall of over 0.5 meV per formula unit was kept. The reversed states and any minimum on a route weren't tested so. The cations are in one fixed quasi-random arrangement. Coordinations are Hoppe's effective ones, with their weighted bond lengths. The dopants' and vacancies' sites aren't searched again in the reversed state, so it can differ in energy. Uniform reversal is a climbing elastic band on which the rows of anions along c are held in step, as is the ions' net shift along a and b. The atoms are otherwise free. A barrier is its top over the starting state. That top wasn't tested for a second unstable direction, so a lower way may lie beside it. The polarisation is half the charge that a reversal moves along c, by Berry phases. Those phases, and the images' and the reversed state's energies, are at (¼, ¼, ¼). The steepest slope is the field along c at which the band's own path would run downhill throughout. Nothing is relaxed in a field, so it only estimates the intrinsic coercive field. Real films switch by nuclei and moving walls, at lower fields. The free path holds no atoms, and its barrier depends on the cell's size. It was searched with PET-MAD, on which its way between the saddles rests. The other methods have only the saddle that is highest in the main one.", "known_errors": ["The checks against measurements give mean differences, for r²SCAN+rVV10 unless another method is named. Our marks were set beforehand. A value's is in brackets, and changes between compositions or stresses have to be within 50% of their size, with 80% going the right way.", "The polarisation by the tetragonal route, against spontaneous ones inferred from Y-doped HfO2 films: 12% off on 3 values (mark 20%). This met our marks.", "That polarisation, against √3 times the remanent one of (111) HfO2 films with Ce, Y or Zr: 2.1 times as large on 5 values (mark 20%); the changes are 46% off; 2 of 2 go the right way. This missed our marks. A remanent value counts only the part of a film that is polar and switches.", "The steepest slope of a uniform reversal's energy against its polarisation, on the route where it's least, against the coercive fields along c of (111) HfO2 films with Ce, Y or Zr: 7.7 times as large on 5 values (mark 50%). This missed our marks. Films switch by nuclei and moving walls.", "Barriers have no measured values. Other dopants weren't checked, nor the effects of vacancies or strain.", "VASP's r²SCAN+rVV10 differs by 4% on 22 barriers (of 74 meV per formula unit on average).", "In undoped crystals, on 24 barriers (of 106 meV per formula unit on average), the differences from the RPA are 5% for r²SCAN+rVV10, 7% for r²SCAN, 5% for PBEsol, 9% for LDA and 12% for HSE06.", "The free path is searched twice, the second time harder, and the lower sound one is kept. ", "Our DFT code warns that the Berry phases' mesh is coarse, but 2×2×4 k-points changed 15 polarisations by 0.3% at most.", "Another quasi-random arrangement of the dopants changed 48 uniform barriers by 11% on average, and 37 meV per formula unit at most."], "doubts": ["Some of these results are doubtful; see the notes after them."], "starting_state": {"r²SCAN+rVV10": {"a_b_c_A": [5.284, 5.049, 5.07], "volume_per_cation_site_A3": 33.81, "by_element": {"Si": {"coordination": 4.9, "bond_A": 1.789, "bader_charge_e": 3.28}, "Zr": {"coordination": 6.6, "bond_A": 2.139, "bader_charge_e": 2.69}, "O": {"coordination": 3.2, "bond_A": 2.117, "bader_charge_e": -1.35}}, "mean_anion_shifts_from_fluorite_A": {"tetragonal_along_a": 0.377, "polar_along_c": 0.256, "antipolar_along_c": 0.264}}, "gap_eV": {"r²SCAN+rVV10": 4.39, "HSE06": 5.52}}, "uniform_reversal": {"by the tetragonal structure": {"motion": "The threefold oxygens go back through their fluorite sites, and the same layers end polar.", "barrier_meV_per_formula_unit": {"r²SCAN+rVV10": 8.8, "r²SCAN": 6.2, "PBEsol": 14.2, "LDA": 16.1, "HSE06": 7.1}, "HSE06_along_the_band": {"about": "The r²SCAN+rVV10 top is image 10, where the start is 0. HSE06 was run on each inner image whose r²SCAN+rVV10 energy over the start is positive and exceeds 80% of HSE06's at that top, and its highest counts as its top. Its own path wasn't relaxed.", "energy_by_image_meV_per_formula_unit": {"1": 2.5, "2": 6.0, "3": 7.1, "9": 7.1, "10": 6.0, "11": 2.5}}, "polarisation_uC_per_cm2": {"r²SCAN+rVV10": 47.5, "r²SCAN": 45.0, "PBEsol": 48.9, "LDA": 51.3}, "steepest_slope_as_a_field_there_and_back_MV_per_cm": {"r²SCAN+rVV10": [7.4, 7.4], "r²SCAN": [5.8, 5.8], "PBEsol": [7.3, 7.2], "LDA": [11.2, 11.1]}, "reversed_state's_energy_meV_per_formula_unit": {"r²SCAN+rVV10": 0.2, "r²SCAN": 0.2, "PBEsol": 0.2, "LDA": 0.2}, "r²SCAN+rVV10": {"tetragonal_minimum": "yes", "note": "A structure on the way lies below both polar states, so they're only metastable against it.", "anions'_mean_travel_against_the_cations_A": 0.513, "effective_charge_of_an_anion_over_that_travel_e": -1.96, "images": {"charge_switched_uC_per_cm2": [0.0, 6.7, 14.2, 20.2, 27.7, 36.4, 47.5, 58.6, 67.3, 74.8, 80.8, 88.4, 95.0], "energy_meV_per_formula_unit": [0.0, 5.1, 8.8, 8.2, 2.1, -11.0, -19.7, -11.1, 2.2, 8.4, 9.0, 5.3, 0.2], "largest_force_left_eV_per_A": 0.03}}, "top": {"r²SCAN+rVV10": {"a_b_c_A": [5.277, 5.073, 5.082], "volume_per_cation_site_A3": 34.01, "by_element": {"Si": {"coordination": 4.0, "bond_A": 1.698, "bader_charge_e": 3.29}, "Zr": {"coordination": 6.4, "bond_A": 2.132, "bader_charge_e": 2.69}, "O": {"coordination": 3.1, "bond_A": 2.104, "bader_charge_e": -1.36}}, "mean_anion_shifts_from_fluorite_A": {"tetragonal_along_a": 0.356, "polar_along_c": -0.178, "antipolar_along_c": -0.165}}, "gap_eV": {"r²SCAN+rVV10": 4.46, "HSE06": 5.59}}}, "with the layers changing roles": {"motion": "The spacer layers turn polar as the polar ones turn into spacers. Halfway is the Pbcn structure, or the tetragonal one where the antipolar shift vanishes.", "barrier_meV_per_formula_unit": {"r²SCAN+rVV10": 17.5, "r²SCAN": 14.5, "PBEsol": 24.5, "LDA": 22.9, "HSE06": 16.5}, "polarisation_uC_per_cm2": {"r²SCAN+rVV10": 47.5, "r²SCAN": 45.0, "PBEsol": 48.9, "LDA": 51.3}, "steepest_slope_as_a_field_there_and_back_MV_per_cm": {"r²SCAN": [5.9, 5.8], "PBEsol": [8.3, 8.4], "LDA": [8.1, 8.1]}, "reversed_state's_energy_meV_per_formula_unit": {"r²SCAN+rVV10": 0.1, "r²SCAN": 0.1, "PBEsol": 0.1, "LDA": 0.1}, "no_field": "In r²SCAN+rVV10 the band takes another way, or is too irregular for one.", "antipolar_shift_near_halfway_A": {"r²SCAN+rVV10": 0.0, "r²SCAN": 0.0, "PBEsol": 0.01, "LDA": 0.0}, "r²SCAN+rVV10": {"note": "A structure on the way lies below both polar states, so they're only metastable against it.", "anions'_mean_travel_against_the_cations_A": 0.513, "effective_charge_of_an_anion_over_that_travel_e": -1.96, "images": {"charge_switched_uC_per_cm2": [0.0, 6.7, 12.6, 19.8, 27.7, 35.8, 43.4, 48.3, 46.2, 47.4, 47.0, 47.4, 47.4, 48.2, 49.4, 49.7, 47.9, 47.2, 49.0, 47.6, 53.7, 58.7, 67.1, 74.7, 81.9, 88.7, 95.0], "energy_meV_per_formula_unit": [0.0, 5.0, 14.0, 17.5, 14.2, 4.4, -1.8, -2.4, -2.4, -2.1, 1.0, -2.0, -2.6, -0.9, 5.1, 15.1, 0.6, -2.3, -2.0, -2.4, -0.5, 4.1, 13.8, 17.6, 14.5, 5.2, 0.1], "largest_force_left_eV_per_A": 0.07}}, "top": {"r²SCAN+rVV10": {"a_b_c_A": [5.267, 5.078, 5.077], "volume_per_cation_site_A3": 33.95, "by_element": {"Si": {"coordination": 4.0, "bond_A": 1.706, "bader_charge_e": 3.29}, "Zr": {"coordination": 6.3, "bond_A": 2.13, "bader_charge_e": 2.69}, "O": {"coordination": 3.0, "bond_A": 2.104, "bader_charge_e": -1.36}}, "mean_anion_shifts_from_fluorite_A": {"tetragonal_along_a": 0.341, "polar_along_c": -0.142, "antipolar_along_c": 0.126}}, "gap_eV": {"r²SCAN+rVV10": 4.54, "HSE06": 5.68}}}, "across the cation planes": {"motion": "The threefold oxygens go on through a plane of cations, by the Pbcm structure. That moves charge the opposite way to the other two routes.", "barrier_meV_per_formula_unit": {"r²SCAN+rVV10": 142.6, "r²SCAN": 154.4, "PBEsol": 148.4, "LDA": 138.1, "HSE06": 175.0}, "polarisation_uC_per_cm2": {"r²SCAN+rVV10": 72.6, "r²SCAN": 74.4, "PBEsol": 71.9, "LDA": 71.5}, "steepest_slope_as_a_field_there_and_back_MV_per_cm": {"r²SCAN+rVV10": [17.0, 17.0], "r²SCAN": [17.3, 17.3], "PBEsol": [17.1, 17.1], "LDA": [18.0, 17.8]}, "reversed_state's_energy_meV_per_formula_unit": {"r²SCAN+rVV10": 0.1, "r²SCAN": 0.1, "PBEsol": 0.1, "LDA": 0.2}, "r²SCAN+rVV10": {"anions'_mean_travel_against_the_cations_A": 0.755, "effective_charge_of_an_anion_over_that_travel_e": -2.03, "images": {"charge_switched_uC_per_cm2": [0.0, 8.2, 20.5, 34.8, 53.0, 72.5, 92.2, 110.5, 124.7, 137.0, 145.2], "energy_meV_per_formula_unit": [0.0, 7.5, 40.1, 84.9, 124.0, 142.5, 123.8, 84.7, 40.4, 7.6, 0.1], "largest_force_left_eV_per_A": 0.03}}, "top": {"r²SCAN+rVV10": {"a_b_c_A": [5.303, 4.984, 5.002], "volume_per_cation_site_A3": 33.05, "by_element": {"Si": {"coordination": 3.9, "bond_A": 1.678, "bader_charge_e": 3.27}, "Zr": {"coordination": 6.1, "bond_A": 2.126, "bader_charge_e": 2.67}, "O": {"coordination": 2.9, "bond_A": 2.086, "bader_charge_e": -1.35}}, "mean_anion_shifts_from_fluorite_A": {"tetragonal_along_a": 0.373, "polar_along_c": 0.625, "antipolar_along_c": 0.625}}, "gap_eV": {"r²SCAN+rVV10": 4.3, "HSE06": 5.34}}}}, "easiest_uniform_route": {"r²SCAN+rVV10": "by the tetragonal structure", "r²SCAN": "by the tetragonal structure", "PBEsol": "by the tetragonal structure", "LDA": "by the tetragonal structure", "HSE06": "by the tetragonal structure"}, "lowest_free_path_found": {"search": "PET-MAD relaxed 14 paths, towards 3 reversed states. The one that was kept, by its r²SCAN+rVV10 top, began as the route with the layers changing roles, taken as a moving front. It has 4 high summits in PET-MAD, of which r²SCAN+rVV10 refined 2.", "barrier_meV_per_formula_unit": {"r²SCAN+rVV10": 2.5, "r²SCAN": 1.4, "PBEsol": 4.8, "LDA": 6.5, "HSE06": 1.1}, "PET-MAD": {"deepest_well_on_the_way_under_both_polar_states_meV_per_formula_unit": 12}, "r²SCAN+rVV10": {"barrier_eV_per_cell": 0.08, "barrier_over_the_lowest_uniform_one": 0.28, "rows_of_oxygen_at_the_top": {"under a fifth of the way": 0, "on their way": 1, "over four fifths of the way": 15}}, "top": {"r²SCAN+rVV10": {"a_b_c_A": [5.288, 5.057, 5.071], "volume_per_cation_site_A3": 33.91, "by_element": {"Si": {"coordination": 4.0, "bond_A": 1.72, "bader_charge_e": 3.28}, "Zr": {"coordination": 6.5, "bond_A": 2.137, "bader_charge_e": 2.69}, "O": {"coordination": 3.2, "bond_A": 2.11, "bader_charge_e": -1.35}}, "mean_anion_shifts_from_fluorite_A": {"tetragonal_along_a": 0.375, "polar_along_c": -0.242, "antipolar_along_c": 0.241}}, "gap_eV": {"r²SCAN+rVV10": 4.39, "HSE06": 5.51}}}, "changes": {"from": "ZrO2, stress-free", "the barrier to uniform reversal by the tetragonal structure, in meV per formula unit": {"r²SCAN+rVV10": -33.4, "r²SCAN": -34.6, "PBEsol": -27.3, "LDA": -22.9, "HSE06": -34.0, "methods_agree_on_the_sign": "yes"}, "the barrier to uniform reversal with the layers changing roles, in meV per formula unit": "Not compared, as the two cases' bands pass by different structures halfway.", "the barrier to uniform reversal across the cation planes, in meV per formula unit": {"r²SCAN+rVV10": 13.5, "r²SCAN": 12.0, "PBEsol": 13.6, "LDA": 7.4, "HSE06": 11.2, "methods_agree_on_the_sign": "yes"}, "the barrier on the lowest free path found, in meV per formula unit": {"r²SCAN+rVV10": -39.7, "r²SCAN": -39.4, "PBEsol": -36.8, "LDA": -31.8, "HSE06": -39.8, "methods_agree_on_the_sign": "yes", "note": "The two paths lead to different reversed states, by different routes, which the methods can rank differently. The two paths differ in kind, as only one has its rows in step at its top."}, "the polarisation that reverses by the tetragonal structure, in μC/cm²": {"r²SCAN+rVV10": -6.2, "r²SCAN": -6.7, "PBEsol": -5.6, "LDA": -5.1, "methods_agree_on_the_sign": "yes"}, "the polarisation that reverses across the cation planes, in μC/cm²": {"r²SCAN+rVV10": 6.1, "r²SCAN": 6.6, "PBEsol": 5.7, "LDA": 5.4, "methods_agree_on_the_sign": "yes"}}, "r²SCAN+rVV10_structure_at_the_top_by_the_tetragonal_structure": {"cell_A": [[10.554, 0.0, 0.0], [0.0, 10.146, 0.0], [0.0, 0.0, 10.164]], "fractional_positions": {"Si": "0.9972 0.9970 0.0177", "Zr": "0.9856 0.0074 0.5306; 0.0118 0.2407 0.2721; 0.0074 0.2388 0.7877; 0.9911 0.5020 0.0261; 0.9879 0.5059 0.5280; 0.0019 0.7538 0.2658; 0.0095 0.7462 0.7819; 0.2640 0.0087 0.2835; 0.2623 0.0022 0.7794; 0.2449 0.2473 0.0339; 0.2313 0.2443 0.5339; 0.2546 0.5100 0.2803; 0.2569 0.5048 0.7811; 0.2426 0.7513 0.0265; 0.2313 0.7453 0.5269; 0.4910 0.0056 0.0298; 0.4883 0.0084 0.5291; 0.5125 0.2479 0.2826; 0.5060 0.2467 0.7776; 0.4869 0.5071 0.0318; 0.4844 0.5068 0.5293; 0.5117 0.7440 0.2818; 0.5094 0.7428 0.7781; 0.7661 0.9977 0.2728; 0.7580 0.0105 0.7792; 0.7352 0.2469 0.0222; 0.7379 0.2437 0.5263; 0.7655 0.5024 0.2802; 0.7603 0.5087 0.7771; 0.7354 0.7399 0.0290; 0.7365 0.7436 0.5297", "O": "0.1639 0.1397 0.1760; 0.1066 0.1155 0.4123; 0.1367 0.1141 0.6677; 0.0952 0.0988 0.9315; 0.0850 0.3627 0.1226; 0.1694 0.3560 0.3732; 0.0716 0.3517 0.6231; 0.1669 0.3448 0.8693; 0.1420 0.6312 0.1522; 0.1022 0.6179 0.3998; 0.1376 0.6141 0.6536; 0.1075 0.6102 0.9018; 0.0739 0.8798 0.1014; 0.1697 0.8531 0.3619; 0.0732 0.8538 0.6187; 0.1755 0.8434 0.8578; 0.4040 0.1407 0.1507; 0.3586 0.1434 0.4050; 0.3879 0.1377 0.6533; 0.3536 0.1356 0.9025; 0.3281 0.4043 0.1216; 0.4209 0.4035 0.3667; 0.3239 0.3984 0.6212; 0.4154 0.3957 0.8734; 0.3924 0.6437 0.1509; 0.3547 0.6408 0.4018; 0.3870 0.6389 0.6524; 0.3567 0.6368 0.9021; 0.3265 0.9048 0.1184; 0.4242 0.9005 0.3683; 0.3238 0.9006 0.6155; 0.4215 0.8950 0.8717; 0.6546 0.1102 0.1466; 0.6082 0.1127 0.4006; 0.6395 0.1131 0.6505; 0.6032 0.1138 0.8981; 0.5781 0.3523 0.1176; 0.6713 0.3532 0.3688; 0.5724 0.3504 0.6151; 0.6660 0.3575 0.8670; 0.6417 0.6075 0.1521; 0.6072 0.6125 0.4034; 0.6380 0.6127 0.6519; 0.6061 0.6124 0.9007; 0.5782 0.8519 0.1195; 0.6725 0.8532 0.3706; 0.5745 0.8521 0.6183; 0.6747 0.8540 0.8690; 0.9229 0.0951 0.1305; 0.8575 0.1422 0.3900; 0.8889 0.1417 0.6483; 0.8493 0.1521 0.8903; 0.8381 0.3730 0.1315; 0.9240 0.3983 0.3703; 0.8208 0.4031 0.6151; 0.9177 0.4014 0.8686; 0.8930 0.6203 0.1502; 0.8560 0.6429 0.3976; 0.8899 0.6412 0.6506; 0.8593 0.6450 0.8985; 0.8323 0.8626 0.1397; 0.9254 0.9031 0.3687; 0.8255 0.9003 0.6194; 0.9294 0.9153 0.8883"}}, "notes_on_the_results": {"doubts": ["In r²SCAN+rVV10 the band by the tetragonal structure passes through a structure 20 meV per formula unit below both polar states. The barrier that is given counts from the start, and the climb out of that structure is larger.", "In PET-MAD the free path passes through a structure 12 meV per formula unit below both polar states. The barrier that is given counts from the start, and the climb out of that structure is larger."]}, "run_times": ["tighter r²SCAN+rVV10 relaxations of the phases in our DFT code, 4 runs (96 atoms): 94 to 119 s each on 8 vCPUs (Intel Xeon).", "one route's r²SCAN+rVV10 relaxations and elastic bands in our DFT code, with starts and steps from PET-MAD, 3 runs (96 atoms): 807 to 3,811 s each on 4 vCPUs (AMD EPYC).", "a search for paths with PET-MAD, and its r²SCAN+rVV10 saddles in our DFT code (96 atoms): 1,368 s on 8 vCPUs (AMD EPYC).", "a search for paths with PET-MAD, and its r²SCAN+rVV10 saddles in our DFT code (96 atoms): 1,010 s on 16 vCPUs (AMD EPYC).", "r²SCAN+rVV10 single points in our DFT code, with a search for lower electronic states and Bader charges (96 atoms): 1,254 s on 8 vCPUs (AMD EPYC).", "the phases, bands and saddle relaxed again in r²SCAN, in our DFT code, with steps from PET-MAD (96 atoms): 2,595 s on 4 vCPUs (AMD EPYC).", "tighter r²SCAN relaxations of the phases in our DFT code (96 atoms): 189 s on 8 vCPUs (AMD EPYC).", "r²SCAN single points in our DFT code, with a search for lower electronic states (96 atoms): 392 s on 8 vCPUs (AMD EPYC).", "the phases, bands and saddle relaxed again in PBEsol, in our DFT code, with steps from PET-MAD (96 atoms): 2,006 s on 4 vCPUs (AMD EPYC).", "tighter PBEsol relaxations of the phases in our DFT code (96 atoms): 163 s on 8 vCPUs (Intel Xeon).", "PBEsol single points in our DFT code, with a search for lower electronic states (96 atoms): 93 s on 8 vCPUs (AMD EPYC).", "the phases, bands and saddle relaxed again in LDA, in our DFT code, with steps from PET-MAD (96 atoms): 2,450 s on 4 vCPUs (AMD EPYC).", "tighter LDA relaxations of the phases in our DFT code (96 atoms): 144 s on 8 vCPUs (AMD EPYC).", "LDA single points in our DFT code, with a search for lower electronic states (96 atoms): 102 s on 8 vCPUs (AMD EPYC).", "HSE06 single points in our DFT code, with a search for lower electronic states (96 atoms): 65 s on one H200.", "r²SCAN+rVV10 single points in our DFT code, with a search for lower electronic states and Berry phases (96 atoms): 1,751 s on 8 vCPUs (AMD EPYC).", "r²SCAN single points in our DFT code, with a search for lower electronic states and Berry phases (96 atoms): 1,574 s on 8 vCPUs (AMD EPYC).", "PBEsol single points in our DFT code, with a search for lower electronic states and Berry phases (96 atoms): 508 s on 8 vCPUs (AMD EPYC).", "LDA single points in our DFT code, with a search for lower electronic states and Berry phases (96 atoms): 343 s on 8 vCPUs (AMD EPYC).", "HSE06 single points in our DFT code, with a search for lower electronic states (96 atoms): 43 s on one H100."]}